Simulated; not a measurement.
{"formula": "C13H10O3S4", "space_group": "P-1", "property": "Bader charges", "method": {"name": "r²SCAN+rVV10, with Bader's analysis of the density", "program": "our DFT code", "known_error": "In our tests on over 100 crystals, our DFT code's and VASP's mean charges of an element differed by 0.01 e in the median, and by about 0.3 e at most, in perchlorates, where our DFT code's match a calculation with all the electrons."}, "notes": ["Sites are numbered by element in the order of the structure's list, and are given only where an element's atoms differ by 0.05 e or more.", "A Bader charge is not an oxidation state: in a salt it's usually smaller, and in an alloy it also counts how the atoms share the space.", "Our own script averages the atoms' charges, and gives any maximum of the density on a bond between two like atoms of a non-metal or metalloid to those atoms."], "caution": "The crystal's structure or ground state is in some doubt; see the notes after the results.", "values": {"mean_charges_e": {"C": 0.14, "H": 0.07, "O": -1.2, "S": 0.27}, "charges_of_unlike_sites_e": {"C1": -0.02, "C2": -0.01, "C3": 0.69, "C4": 1.05, "C5": -0.09, "C6": 0.39, "C7": 1.03, "C8": -0.23, "C9": -0.29, "C10": -0.02, "C11": -0.28, "C12": -0.2, "C13": -0.19, "H1": 0.05, "H2": 0.02, "H3": 0.18, "H4": 0.05, "H5": 0.04, "H6": 0.03, "H7": 0.03, "H8": 0.04, "H9": 0.12, "H10": 0.15, "O1": -1.15, "O2": -1.23, "O3": -1.22, "S1": 0.23, "S2": 0.37, "S3": 0.23, "S4": 0.25}, "mean_basin_volumes_Å3": {"C": 9.4, "H": 6.5, "O": 17.7, "S": 24.5}}, "structure": {"cell": {"a": 6.817, "b": 9.979, "c": 11.282, "alpha": 94.26, "beta": 107.72, "gamma": 104.04}, "sites": [["C", "2i", 0.0096, 0.1735, 0.2588], ["C", "2i", 0.0473, 0.3388, 0.8841], ["C", "2i", 0.0566, 0.8265, 0.8717], ["C", "2i", 0.0694, 0.9806, 0.7595], ["C", "2i", 0.1053, 0.2762, 0.3668], ["C", "2i", 0.1177, 0.7555, 0.0733], ["C", "2i", 0.1475, 0.9809, 0.9021], ["C", "2i", 0.1542, 0.2437, 0.4856], ["C", "2i", 0.2708, 0.5114, 0.5202], ["C", "2i", 0.3387, 0.7343, 0.1198], ["C", "2i", 0.3413, 0.648, 0.5733], ["C", "2i", 0.4124, 0.9156, 0.6096], ["C", "2i", 0.4739, 0.8816, 0.7249], ["H", "2i", -0.0033, 0.6861, 0.218], ["H", "2i", 0.0554, 0.4485, 0.9083], ["H", "2i", 0.1194, 0.1375, 0.5053], ["H", "2i", 0.1243, 0.8649, 0.0966], ["H", "2i", 0.2044, 0.3222, 0.9266], ["H", "2i", 0.3317, 0.6247, 0.0958], ["H", "2i", 0.4039, 0.7621, 0.2224], ["H", "2i", 0.4483, 0.7991, 0.0798], ["H", "2i", 0.4132, 1.0203, 0.5903], ["H", "2i", 0.4631, 0.0466, 0.1871], ["O", "2i", 0.038, 0.7223, 0.9332], ["O", "2i", 0.0719, 0.068, 0.6902], ["O", "2i", 0.2451, 0.0677, 0.9967], ["S", "2i", 0.1682, 0.4563, 0.3563], ["S", "2i", 0.2725, 0.3756, 0.6099], ["S", "2i", 0.3221, 0.782, 0.4816], ["S", "2i", 0.4557, 0.7068, 0.7366]], "relaxed_in": "r²SCAN+rVV10", "starting_structure": "a measured one from the Crystallography Open Database"}, "ground_state": {"method": "r²SCAN+rVV10", "program": "our DFT code", "energy_above_hull_meV_per_atom": 300, "magnetic_order": "none"}, "notes_on_the_results": {"notes": ["The basins leave out 3% of the cell, where the density is under 0.001 electrons per bohr³.", "The remaining notes are on the crystal's structure and ground state.", "Its volume ends 6% smaller than in the measured structure from which it began. The calculation leaves out thermal and zero-point expansion.", "In our tests on crystals of molecules, so narrow a gap in r²SCAN+rVV10 was typically 25 to 40% narrower than HSE06's, which may itself be too narrow."]}, "run_times": {"this_property": ["Our DFT code, r²SCAN+rVV10 single point with Bader charges (60 atoms, 72 k-points): 38 s on 16 vCPUs (AMD EPYC)."]}}